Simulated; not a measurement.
{"material": "ZrO2 with Gd on 6.25% of the cation sites and compensating vacancies on 1.56% of the O sites, as a (111) film at -2% biaxial strain", "series": ["Fluorite oxides with 2 Gd on cation sites and 1 anion vacancy, in a cell of 32 formula units, as a (111) film at -2% strain: the host changes", "ZrO2 with 2 X on cation sites and 1 anion vacancy, in a cell of 32 formula units, as a (111) film at -2% strain: the element X changes", "ZrO2 with 2 Gd on cation sites and 1 anion vacancy, in a cell of 32 formula units, as a (111) film: the strain changes", "ZrO2 with 2n Gd on cation sites and n anion vacancies, in a cell of 32 formula units, as a (111) film at -2% strain: the number n changes"], "method": "Plane-wave PAW DFT in our DFT code, with static nuclei, in a neutral periodic cell of 32 formula units, Zr30Gd2O63. Structures were searched with the learned potential PET-MAD, which also proposed the steps, and relaxed on r²SCAN+rVV10's forces at the k-point (¼, ¼, ¼). Values in r²SCAN, PBEsol and LDA are each relaxed again in that functional, on its own lattice, and HSE06's are single points on the r²SCAN+rVV10 structures. Energies, gaps and charges are taken on four k-points that include Γ, after a search for lower electronic states, which also tries spin in the main method, and in the others if the gap is narrow. A gap is between the last filled and the first empty level there, a defect's included. The smooth cutoff is centred at 570 eV, or 510 eV in HSE06. The film is a bulk cell with no surfaces, whose plane is held at this strain from the same composition's stress-free polar phase (positive is tensile). It can stretch and shear out of that plane. The polar phase's long axis is a, its polar and spacer layers alternate along b, and its polar axis is c. Space groups are those of the pure oxides. The starting state was tested for a plateau by relaxing its atoms further, towards 0.001 eV/Å, and then its cell if they moved, and any fall of over 0.5 meV per formula unit was kept. The reversed states and any minimum on a route weren't tested so. The cations are in one fixed quasi-random arrangement. The 4f shell of Gd is held in the core. Coordinations are Hoppe's effective ones, with their weighted bond lengths. The dopants' and vacancies' sites aren't searched again in the reversed state, so it can differ in energy. Uniform reversal is a climbing elastic band on which the rows of anions along c are held in step, as is the ions' net shift along a and b. The atoms are otherwise free. A barrier is its top over the starting state. That top wasn't tested for a second unstable direction, so a lower way may lie beside it. The polarisation is half the charge that a reversal moves along c, by Berry phases. Those phases, and the images' and the reversed state's energies, are at (¼, ¼, ¼). The steepest slope is the field along c at which the band's own path would run downhill throughout. Nothing is relaxed in a field, so it only estimates the intrinsic coercive field. Real films switch by nuclei and moving walls, at lower fields. The free path holds no atoms, and its barrier depends on the cell's size. It was searched with PET-MAD, on which its way between the saddles rests. The other methods have only the saddle that is highest in the main one.", "known_errors": ["The checks against measurements give mean differences, for r²SCAN+rVV10 unless another method is named. Our marks were set beforehand. A value's is in brackets, and changes between compositions or stresses have to be within 50% of their size, with 80% going the right way.", "The polarisation by the tetragonal route, against spontaneous ones inferred from Y-doped HfO2 films: 12% off on 3 values (mark 20%). This met our marks.", "That polarisation, against √3 times the remanent one of (111) HfO2 films with Ce, Y or Zr: 2.1 times as large on 5 values (mark 20%); the changes are 46% off; 2 of 2 go the right way. This missed our marks. A remanent value counts only the part of a film that is polar and switches.", "The steepest slope of a uniform reversal's energy against its polarisation, on the route where it's least, against the coercive fields along c of (111) HfO2 films with Ce, Y or Zr: 7.7 times as large on 5 values (mark 50%). This missed our marks. Films switch by nuclei and moving walls.", "Barriers have no measured values. Other dopants weren't checked, nor the effects of vacancies or strain.", "VASP's r²SCAN+rVV10 differs by 4% on 22 barriers (of 74 meV per formula unit on average).", "In undoped crystals, on 24 barriers (of 106 meV per formula unit on average), the differences from the RPA are 5% for r²SCAN+rVV10, 7% for r²SCAN, 5% for PBEsol, 9% for LDA and 12% for HSE06.", "The free path is searched twice, the second time harder, and the lower sound one is kept. ", "Our DFT code warns that the Berry phases' mesh is coarse, but 2×2×4 k-points changed 15 polarisations by 0.3% at most.", "Another quasi-random arrangement of the dopants changed 48 uniform barriers by 11% on average, and 37 meV per formula unit at most."], "doubts": ["Some of these results are doubtful; see the notes after them."], "starting_state": {"r²SCAN+rVV10": {"a_b_c_A": [5.192, 5.086, 5.133], "angles_deg": [87.7, 88.6, 88.7], "volume_per_cation_site_A3": 33.84, "by_element": {"Gd": {"coordination": 7.5, "bond_A": 2.344, "bader_charge_e": 2.22}, "Zr": {"coordination": 6.6, "bond_A": 2.136, "bader_charge_e": 2.69}, "O": {"coordination": 3.4, "bond_A": 2.145, "bader_charge_e": -1.35}}, "mean_anion_shifts_from_fluorite_A": {"tetragonal_along_a": 0.264, "polar_along_c": 0.185, "antipolar_along_c": 0.166}, "mean_stress_in_the_plane_GPa": -4.9}, "gap_eV": {"r²SCAN+rVV10": 4.22, "HSE06": 5.35}}, "uniform_reversal": {"by the tetragonal structure": {"motion": "The threefold oxygens go back through their fluorite sites, and the same layers end polar.", "barrier_meV_per_formula_unit": {"r²SCAN+rVV10": 31.9, "r²SCAN": 28.4, "PBEsol": 31.8, "HSE06": 29.2}, "polarisation_uC_per_cm2": {"r²SCAN+rVV10": 42.4, "r²SCAN": 41.6, "PBEsol": 43.1}, "steepest_slope_as_a_field_there_and_back_MV_per_cm": {"r²SCAN+rVV10": [8.7, 5.3], "r²SCAN": [6.4, 4.6], "PBEsol": [8.4, 5.1]}, "reversed_state's_energy_meV_per_formula_unit": {"r²SCAN+rVV10": 23.9, "r²SCAN": 22.3, "PBEsol": 22.6}, "r²SCAN+rVV10": {"tetragonal_minimum": "yes", "note": "A structure on the way lies below both polar states, so they're only metastable against it.", "polarisation_normal_to_the_film_uC_per_cm2": 25.2, "anions'_mean_travel_against_the_cations_A": 0.454, "effective_charge_of_an_anion_over_that_travel_e": -2.01, "images": {"charge_switched_uC_per_cm2": [0.0, 4.1, 9.8, 13.5, 18.7, 24.6, 31.0, 41.8, 52.2, 61.4, 68.5, 77.5, 84.9], "energy_meV_per_formula_unit": [0.0, 1.3, 3.1, 2.4, -1.6, -8.1, -11.7, -2.3, 16.1, 28.9, 31.8, 27.5, 23.9], "largest_force_left_eV_per_A": 0.08}}, "top": {"r²SCAN+rVV10": {"a_b_c_A": [5.244, 5.075, 5.094], "angles_deg": [88.2, 88.4, 88.2], "volume_per_cation_site_A3": 33.85, "by_element": {"Gd": {"coordination": 7.1, "bond_A": 2.301, "bader_charge_e": 2.21}, "Zr": {"coordination": 6.4, "bond_A": 2.127, "bader_charge_e": 2.69}, "O": {"coordination": 3.3, "bond_A": 2.134, "bader_charge_e": -1.35}}, "mean_anion_shifts_from_fluorite_A": {"tetragonal_along_a": 0.293, "polar_along_c": -0.172, "antipolar_along_c": -0.143}, "mean_stress_in_the_plane_GPa": -6.7}, "gap_eV": {"r²SCAN+rVV10": 4.15, "HSE06": 5.25}}}, "with the layers changing roles": {"motion": "The spacer layers turn polar as the polar ones turn into spacers. Halfway is the Pbcn structure, or the tetragonal one where the antipolar shift vanishes.", "barrier_meV_per_formula_unit": {"r²SCAN+rVV10": 26.1, "r²SCAN": 23.8, "PBEsol": 26.0, "HSE06": 24.3}, "polarisation_uC_per_cm2": {"r²SCAN+rVV10": 43.6, "r²SCAN": 42.4, "PBEsol": 44.1}, "steepest_slope_as_a_field_there_and_back_MV_per_cm": {"r²SCAN+rVV10": [5.0, 4.0], "r²SCAN": [3.7, 3.7], "PBEsol": [4.9, 3.7]}, "reversed_state's_energy_meV_per_formula_unit": {"r²SCAN+rVV10": 14.5, "r²SCAN": 13.4, "PBEsol": 16.2}, "antipolar_shift_near_halfway_A": {"r²SCAN+rVV10": 0.03, "r²SCAN": 0.03, "PBEsol": 0.02}, "r²SCAN+rVV10": {"polarisation_normal_to_the_film_uC_per_cm2": 25.9, "anions'_mean_travel_against_the_cations_A": 0.467, "effective_charge_of_an_anion_over_that_travel_e": -2.0, "images": {"charge_switched_uC_per_cm2": [0.0, 4.9, 9.9, 15.6, 21.9, 29.2, 36.4, 43.1, 49.1, 54.8, 59.9, 64.7, 70.1, 75.0, 79.4, 83.3, 87.1], "energy_meV_per_formula_unit": [0.0, 1.7, 5.1, 8.2, 9.1, 8.1, 7.9, 10.4, 16.4, 21.9, 25.5, 26.1, 25.2, 22.8, 19.5, 16.2, 14.5], "largest_force_left_eV_per_A": 0.08}}, "top": {"r²SCAN+rVV10": {"a_b_c_A": [5.23, 5.084, 5.099], "angles_deg": [88.0, 88.5, 88.3], "volume_per_cation_site_A3": 33.85, "by_element": {"Gd": {"coordination": 7.6, "bond_A": 2.344, "bader_charge_e": 2.22}, "Zr": {"coordination": 6.4, "bond_A": 2.126, "bader_charge_e": 2.69}, "O": {"coordination": 3.3, "bond_A": 2.135, "bader_charge_e": -1.35}}, "mean_anion_shifts_from_fluorite_A": {"tetragonal_along_a": 0.279, "polar_along_c": -0.152, "antipolar_along_c": 0.131}, "mean_stress_in_the_plane_GPa": -6.0}, "gap_eV": {"r²SCAN+rVV10": 4.35, "HSE06": 5.46}}}, "across the cation planes": {"motion": "The threefold oxygens go on through a plane of cations, by the Pbcm structure. That moves charge the opposite way to the other two routes.", "barrier_meV_per_formula_unit": {"r²SCAN+rVV10": 140.7, "r²SCAN": 153.7, "PBEsol": 144.8, "HSE06": 176.3}, "polarisation_uC_per_cm2": {"r²SCAN+rVV10": 74.8, "r²SCAN": 75.1, "PBEsol": 74.8}, "steepest_slope_as_a_field_there_and_back_MV_per_cm": {"r²SCAN+rVV10": [12.9, 12.5], "r²SCAN": [14.0, 13.6], "PBEsol": [13.5, 13.3]}, "reversed_state's_energy_meV_per_formula_unit": {"r²SCAN+rVV10": 33.9, "r²SCAN": 32.6, "PBEsol": 32.4}, "r²SCAN+rVV10": {"polarisation_normal_to_the_film_uC_per_cm2": 44.5, "anions'_mean_travel_against_the_cations_A": 0.804, "effective_charge_of_an_anion_over_that_travel_e": -1.99, "images": {"charge_switched_uC_per_cm2": [0.0, 7.9, 16.4, 25.3, 35.4, 48.1, 65.4, 85.4, 102.5, 118.4, 132.1, 141.9, 149.5], "energy_meV_per_formula_unit": [0.0, 5.0, 17.6, 35.1, 61.0, 93.2, 124.3, 140.5, 126.7, 92.0, 56.7, 38.2, 33.9], "largest_force_left_eV_per_A": 0.08}}, "top": {"r²SCAN+rVV10": {"a_b_c_A": [5.265, 5.001, 4.997], "angles_deg": [90.1, 89.2, 88.8], "volume_per_cation_site_A3": 32.89, "by_element": {"Gd": {"coordination": 6.9, "bond_A": 2.307, "bader_charge_e": 2.19}, "Zr": {"coordination": 6.1, "bond_A": 2.117, "bader_charge_e": 2.67}, "O": {"coordination": 3.1, "bond_A": 2.112, "bader_charge_e": -1.34}}, "mean_anion_shifts_from_fluorite_A": {"tetragonal_along_a": 0.376, "polar_along_c": 0.63, "antipolar_along_c": 0.628}, "mean_stress_in_the_plane_GPa": -6.4}, "gap_eV": {"r²SCAN+rVV10": 3.43, "HSE06": 4.53}}}}, "easiest_uniform_route": {"r²SCAN+rVV10": "with the layers changing roles", "r²SCAN": "with the layers changing roles", "PBEsol": "with the layers changing roles", "HSE06": "with the layers changing roles"}, "lowest_free_path_found": {"search": "PET-MAD relaxed 14 paths, towards 3 reversed states. The one that was kept, by its r²SCAN+rVV10 top, began as the route with the layers changing roles, taken as a moving front. It has 1 high summit in PET-MAD, of which r²SCAN+rVV10 refined 1.", "barrier_meV_per_formula_unit": {"r²SCAN+rVV10": 18.0, "r²SCAN": 16.8, "PBEsol": 18.9, "HSE06": 17.0}, "PET-MAD": {"deepest_well_on_the_way_under_both_polar_states_meV_per_formula_unit": 5}, "r²SCAN+rVV10": {"barrier_eV_per_cell": 0.58, "barrier_over_the_lowest_uniform_one": 0.69, "rows_of_oxygen_at_the_top": {"under a fifth of the way": 0, "on their way": 6, "over four fifths of the way": 10}}, "top": {"r²SCAN+rVV10": {"a_b_c_A": [5.224, 5.075, 5.102], "angles_deg": [88.1, 88.5, 88.4], "volume_per_cation_site_A3": 33.77, "by_element": {"Gd": {"coordination": 7.3, "bond_A": 2.333, "bader_charge_e": 2.22}, "Zr": {"coordination": 6.5, "bond_A": 2.128, "bader_charge_e": 2.69}, "O": {"coordination": 3.3, "bond_A": 2.137, "bader_charge_e": -1.35}}, "mean_anion_shifts_from_fluorite_A": {"tetragonal_along_a": 0.299, "polar_along_c": -0.205, "antipolar_along_c": 0.189}, "mean_stress_in_the_plane_GPa": -6.6}, "gap_eV": {"r²SCAN+rVV10": 4.21, "HSE06": 5.31}}}, "changes": {"from": "ZrO2 with Gd on 6.25% of the cation sites and compensating vacancies on 1.56% of the O sites, as a (111) film at 0% biaxial strain", "the barrier to uniform reversal by the tetragonal structure, in meV per formula unit": {"r²SCAN+rVV10": 3.4, "r²SCAN": 0.7, "PBEsol": 3.5, "HSE06": 1.6, "methods_agree_on_the_sign": "too close to tell among these, but the polar phase isn't kept in LDA"}, "the barrier to uniform reversal with the layers changing roles, in meV per formula unit": {"r²SCAN+rVV10": 5.4, "r²SCAN": 3.0, "PBEsol": 5.1, "HSE06": 4.1, "methods_agree_on_the_sign": "yes among these, but the polar phase isn't kept in LDA"}, "the barrier to uniform reversal across the cation planes, in meV per formula unit": {"r²SCAN+rVV10": -6.4, "r²SCAN": -4.6, "PBEsol": -4.9, "HSE06": -2.7, "methods_agree_on_the_sign": "yes among these, but the polar phase isn't kept in LDA"}, "the barrier on the lowest free path found, in meV per formula unit": {"r²SCAN+rVV10": 1.6, "r²SCAN": 0.4, "PBEsol": 2.1, "HSE06": 1.5, "methods_agree_on_the_sign": "too close to tell among these, but the polar phase isn't kept in LDA"}, "the polarisation that reverses by the tetragonal structure, in μC/cm²": {"r²SCAN+rVV10": -5.2, "r²SCAN": -4.5, "PBEsol": -5.5, "methods_agree_on_the_sign": "yes among these, but the polar phase isn't kept in LDA"}, "the polarisation that reverses across the cation planes, in μC/cm²": {"r²SCAN+rVV10": 7.3, "r²SCAN": 6.6, "PBEsol": 7.6, "methods_agree_on_the_sign": "yes among these, but the polar phase isn't kept in LDA"}}, "r²SCAN+rVV10_structure_at_the_top_with_the_layers_changing_roles": {"cell_A": [[10.458, 0.194, 0.152], [0.116, 10.166, 0.152], [0.116, 0.194, 10.196]], "fractional_positions": {"Gd": "0.9979 0.0132 0.0242; 0.2430 0.5067 0.2631", "Zr": "0.0113 0.9930 0.5206; 0.0049 0.2555 0.2724; 0.9926 0.2592 0.7669; 0.0100 0.5047 0.0034; 0.0121 0.4970 0.5209; 0.9886 0.7420 0.2569; 0.9875 0.7638 0.7742; 0.2427 0.9995 0.2793; 0.2417 0.0026 0.7747; 0.2619 0.2587 0.0185; 0.2633 0.2587 0.5214; 0.2492 0.5066 0.7672; 0.2541 0.7704 0.0296; 0.2654 0.7613 0.5299; 0.5085 0.9943 0.0277; 0.5126 0.9942 0.5249; 0.4936 0.2569 0.2714; 0.4914 0.2591 0.7681; 0.5107 0.4945 0.0227; 0.5087 0.4932 0.5233; 0.4846 0.7522 0.2721; 0.4852 0.7583 0.7781; 0.7439 0.9904 0.2837; 0.7394 0.9928 0.7761; 0.7418 0.2373 0.0031; 0.7648 0.2543 0.5198; 0.7357 0.5097 0.2786; 0.7437 0.5023 0.7694; 0.7503 0.7521 0.0258; 0.7670 0.7584 0.5300", "O": "0.1634 0.1283 0.1281; 0.0846 0.1027 0.3658; 0.1751 0.1032 0.6076; 0.0988 0.1248 0.8607; 0.0978 0.3822 0.1410; 0.1354 0.3597 0.4023; 0.1129 0.3697 0.6504; 0.1487 0.3774 0.8966; 0.1284 0.6378 0.1115; 0.0789 0.6155 0.3744; 0.1681 0.6063 0.6090; 0.0870 0.6119 0.8568; 0.1117 0.8776 0.1622; 0.1518 0.8726 0.4081; 0.1111 0.8676 0.6528; 0.1374 0.8726 0.8973; 0.4238 0.1449 0.1195; 0.3344 0.1528 0.3644; 0.4235 0.1461 0.6190; 0.3414 0.1480 0.8693; 0.3695 0.3818 0.1256; 0.4000 0.3897 0.3870; 0.3603 0.3881 0.6336; 0.3983 0.3992 0.8774; 0.3981 0.6410 0.1207; 0.3385 0.6569 0.3768; 0.4175 0.6404 0.6289; 0.3266 0.6567 0.8685; 0.3584 0.8899 0.1489; 0.3992 0.8945 0.3977; 0.3632 0.8888 0.6502; 0.3894 0.8938 0.9009; 0.6766 0.0876 0.1132; 0.5864 0.1045 0.3634; 0.6726 0.1053 0.6151; 0.5968 0.1203 0.8767; 0.6283 0.3628 0.1428; 0.6440 0.3642 0.3961; 0.6130 0.3653 0.6448; 0.6394 0.3722 0.8902; 0.6427 0.6123 0.1253; 0.5843 0.6071 0.3712; 0.6666 0.6082 0.6170; 0.5876 0.6139 0.8729; 0.6045 0.8619 0.1486; 0.6452 0.8621 0.4017; 0.6127 0.8659 0.6519; 0.6350 0.8664 0.8986; 0.9001 0.2051 0.1177; 0.8393 0.1354 0.3743; 0.9258 0.1512 0.6176; 0.8447 0.1322 0.8675; 0.8905 0.3925 0.3636; 0.8591 0.3929 0.6292; 0.8884 0.3837 0.8936; 0.8852 0.6012 0.1344; 0.8290 0.6468 0.3744; 0.9173 0.6459 0.6260; 0.8375 0.6365 0.8779; 0.8510 0.8679 0.1512; 0.9002 0.8804 0.3972; 0.8617 0.8921 0.6475; 0.8795 0.8779 0.8988"}}, "notes_on_the_results": {"doubts": ["The cell that is listed as the polar phase is strongly distorted, and lies 37% of the way to the tetragonal phase. The other energies count from it.", "In LDA, the polar phase relaxed to a structure nearer to the tetragonal phase. It ended 0.18 Å rms from the pure tetragonal phase, with 0 atoms over 0.7 Å from its sites, and 18% of the way to the polar phase."]}, "run_times": ["tighter r²SCAN+rVV10 relaxations of the phases in our DFT code, 5 runs (95 atoms): 52 to 187 s each on 8 vCPUs (AMD EPYC, Intel Xeon).", "one route's r²SCAN+rVV10 relaxations and elastic bands in our DFT code, with starts and steps from PET-MAD, 3 runs (95 atoms): 962 to 1,810 s each on 8 vCPUs (AMD EPYC).", "a search for paths with PET-MAD, and its r²SCAN+rVV10 saddles in our DFT code, 2 runs (95 atoms): 774 to 983 s each on 16 vCPUs (AMD EPYC, Intel Xeon).", "r²SCAN+rVV10 single points in our DFT code, with a search for lower electronic states and Bader charges (95 atoms): 1,443 s on 8 vCPUs (Intel Xeon).", "the phases, bands and saddle relaxed again in r²SCAN, in our DFT code, with steps from PET-MAD (95 atoms): 2,495 s on 8 vCPUs (Intel Xeon).", "tighter r²SCAN relaxations of the phases in our DFT code (95 atoms): 264 s on 8 vCPUs (AMD EPYC).", "r²SCAN single points in our DFT code, with a search for lower electronic states (95 atoms): 578 s on 8 vCPUs (AMD EPYC).", "the phases, bands and saddle relaxed again in PBEsol, in our DFT code, with steps from PET-MAD (95 atoms): 2,054 s on 8 vCPUs (Intel Xeon).", "tighter PBEsol relaxations of the phases in our DFT code (95 atoms): 187 s on 8 vCPUs (AMD EPYC).", "PBEsol single points in our DFT code, with a search for lower electronic states (95 atoms): 616 s on 8 vCPUs (Intel Xeon).", "the phases, bands and saddle relaxed again in LDA, in our DFT code, with steps from PET-MAD (95 atoms): 336 s on 8 vCPUs (AMD EPYC).", "tighter LDA relaxations of the phases in our DFT code (95 atoms): 199 s on 8 vCPUs (Intel Xeon).", "LDA single points in our DFT code, with a search for lower electronic states (95 atoms): 143 s on 8 vCPUs (Intel Xeon).", "HSE06 single points in our DFT code, with a search for lower electronic states (95 atoms): 4,950 s on 16 vCPUs (Intel Xeon).", "r²SCAN+rVV10 single points in our DFT code, with a search for lower electronic states and Berry phases (95 atoms): 2,416 s on 8 vCPUs (Intel Xeon).", "r²SCAN single points in our DFT code, with a search for lower electronic states and Berry phases (95 atoms): 1,741 s on 8 vCPUs (AMD EPYC).", "PBEsol single points in our DFT code, with a search for lower electronic states and Berry phases (95 atoms): 2,371 s on 8 vCPUs (Intel Xeon)."]}